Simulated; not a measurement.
{"formula": "Cs2PbHgF6", "space_group": "Fm-3m", "property": "spin–orbit splittings at the band edges", "method": {"name": "r²SCAN with spin–orbit coupling", "program": "dft", "known_error": "In our tests on 11 semiconductors with no atom heavier than tellurium, r²SCAN's split-off energies were typically 5% under the measured ones (in Carrier and Wei, arXiv:cond-mat/0403409), while its gaps are usually too narrow, and its spin splittings have had only one test against measurement (Sakano et al., arXiv:1205.3005)."}, "notes": ["The bands, and so the gap, were made self-consistent with spin–orbit coupling, with no atom moved.", "The crystal has an inversion, which with time reversal keeps every level twofold, so no band's spins are split.", "The remaining notes are on the crystal's structure and ground state.", "Without spin–orbit coupling, the gap in r²SCAN of a halide of Tl or Pb is typically about 10% too narrow.", "With spin–orbit coupling a gap in r²SCAN is usually too narrow, so it needn't be nearer the real one than the gap without."], "structure": {"cell": {"a": 9.41}, "sites": [["Cs", "8c", 0.25, 0.25, 0.25], ["Pb", "4a", 0, 0, 0], ["Hg", "4b", 0.5, 0.5, 0.5], ["F", "24e", 0.2555, 0, 0]], "relaxed_in": "r²SCAN", "starting_structure": "a calculated one from the Open Quantum Materials Database"}, "values": {"r²SCAN_gap_without_the_coupling_eV": 2.55, "r²SCAN_gap_with_the_coupling_eV": 2.42, "valence_top_at": "X", "conduction_bottom_at": "L", "valence_spin_splitting_meV": 0, "valence_spin_splitting_coefficient_α_eV_Å": 0, "conduction_spin_splitting_meV": 0, "conduction_spin_splitting_coefficient_α_eV_Å": 0}, "ground_state": {"method": "r²SCAN", "program": "dft", "energy_above_hull_meV_per_atom": 3, "magnetic_order": "none"}, "notes_on_the_results": {"notes": ["Without the coupling, neither edge is a threefold level that lies clear of the other bands, so no split-off energy is given."]}, "run_times": {"this_property": ["r²SCAN+SOC single point with band energies (10 atoms, 4×4×4 k-mesh, with a search for the band edges over many further k-points): 4 s on 16 vCPUs (AMD EPYC)."]}}